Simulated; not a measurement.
{"subject": "Diffusion of one Ru adatom on Mo(110) with Sn in a quarter of its top layer", "series": ["Adatoms on Mo(110) with Sn in a quarter of its top layer, in which the adatom changes", "Ru adatoms on Mo(110), with a solute in a quarter of its top layer, in which the solute changes"], "substrate": "The cell has Mo₆₀Sn₄ and one adatom, in 10.89 × 10.89 Å at 109°, and is 22.2 Å high. It was cut from the bcc crystal (a = 3.143 Å in r²SCAN+rVV10), with close-packed rows along x, and its lowest 32 atoms are held. The added element's arrangement is a chosen model, p(2×2), and wasn't compared with others, such as mixed, clustered or misfitted ones. The clean slab was relaxed in each semilocal method, also from one random shake, which found nothing lower by over 0.02 eV. No other reconstruction was tried, whatever the real face does.", "method": {"r²SCAN+rVV10": "Plane-wave PAW in the DFT code, with a cutoff of 450 eV (the middle of a smooth one), 3 × 3 k-points centred on Γ, Gaussian smearing of 0.15 eV extrapolated to zero, and a dipole correction. Spin is collinear, with a free moment. Each site and saddle is converged to 0.03 eV/Å on DFT's own forces, and each saddle's DFT curvature along its path is negative or nearly zero, unless a doubt says otherwise. Forces had an SCF tolerance of 1e-6 eV an atom, which is looser than the default. Each energy had the default, and the program's search for lower electronic states.", "PBEsol": "Converged in the same way at its own lattice constant (-0.4%), with a cutoff of 420 eV. Its points began at r²SCAN+rVV10's, and it had no search of its own for other sites or paths.", "RPBE": "Converged in the same way at its own lattice constant (+1.0%), with a cutoff of 420 eV. Its points began at r²SCAN+rVV10's, and it had no search of its own for other sites or paths.", "search": "The learned potential PET-MAD-S v1.6.0, corrected to this case's 40 r²SCAN+rVV10 points, proposed the structures. From 14 unlike places it found 2 sites and traced 4 paths between sites, and 5 exchanges with one surface atom, of which DFT followed the lowest if it came within about 0.6 eV of the hops. Every energy here is DFT's, but which sites a saddle joins, and the stability of each point in other directions, rest on that corrected potential.", "left_out": "The energies have no zero-point or thermal part, and no spin–orbit coupling. The cell is neutral, and the surface has no defects but those named."}, "known_errors": ["No measurement on a strained, capped, alloyed or partly covered metal was compared. Against 87 measured barriers on flat faces, mostly of metals, r²SCAN+rVV10's median error is 26% (0.08 eV), more often too high than too low, which misses our mark of 20%. Between cases that share an adatom or a substrate and differ by over 0.1 eV, it has the right order in 169 of 186 pairs, with a mean error of 47% of the mean difference. The measurements have errors too, and those of different laboratories sometimes differ severalfold. On the 67 that all three have, the median errors are 25% in r²SCAN+rVV10, 26% in PBEsol and 19% in RPBE.", "Against 26 measured adsorption energies of metal atoms, nearly all on metals, r²SCAN+rVV10's median error is 26% (0.53 eV; always guessing the measured median gives 15%), and it binds too strongly in 21. That misses our mark of 10%.", "A harder search from other starts, begun on another potential, was made for 24 random cases of this sort. It changed none of 31 barriers by over 0.03 eV, and 2 more had a value in only one of the searches. Rearranged structures are only met by chance, and it met one over 0.1 eV below the usual search's lowest in 1 of those cases. In one its lowest site was 1.6 eV (20%) higher.", "In 15 random cases on flat metals, two more layers with a finer k-mesh and more vacuum changed barriers by a mean of 0.01 eV (2% of their mean size) and at most 0.03 eV, and adsorption energies by a mean of 0.04 eV (1% or less of their mean size) and at most 0.14 eV. In 1 case the larger cell gave no barrier. In one more the two cells' lowest sites were unlike structures, 2.8 eV apart.", "In 11 random cases on flat metals, a wider cell changed barriers by a mean of 0.01 eV (3% of their mean size) and at most 0.07 eV, and adsorption energies by a mean of 0.04 eV (1% of their mean size) and at most 0.11 eV. In one more the two cells' lowest sites were unlike structures, 1.1 eV apart."], "meanings": "An adsorption energy is from the clean slab and the free atom, and is negative where the atom binds. A barrier for hopping is the highest saddle on the lowest route that was found from the adatom's lowest site to a copy of it, less that site's energy. A structure counts as rearranged, and not as a site, if an atom of the slab has left its place, or if the adatom lies over 2 Å below where it would touch the slab from above (by covalent radii). In an exchange the adatom takes a surface atom's place, and that atom becomes the adatom. Its barrier also counts from the lowest site.", "energies_eV": {"barrier for hopping, in the easiest direction": {"r²SCAN+rVV10": 1.251, "PBEsol": 1.281, "RPBE": 1.134}, "barrier for exchange with a surface atom": {"r²SCAN+rVV10": 0.845, "PBEsol": 0.817, "RPBE": 0.753}, "adsorption energy": {"r²SCAN+rVV10": -5.307, "PBEsol": -6.355, "RPBE": -4.921}, "energy after an exchange, from the adatom's lowest site": {"r²SCAN+rVV10": -0.959}}, "agreement_between_methods": ["The barrier for hopping spans 0.147 eV among these 3 methods, or 12% of their mean size.", "The adsorption energy spans 1.434 eV among these 3 methods, or 26% of their mean size.", "Of the easiest hop and exchange, exchange is lower in r²SCAN+rVV10, PBEsol and RPBE.", "They agree on the sign of each energy that more than one of them gives."], "rates_per_second": {"about": "At 25, 100, 250 and 400 °C, for crossing one copy of that saddle from the site that its barrier counts from, by transition-state theory with no tunnelling or recrossing. Every method takes r²SCAN+rVV10's prefactors, which treat the adatom alone, on a held slab, as a quantum harmonic oscillator. The prefactors haven't been checked against measurements, and an error of 0.1 eV in a barrier changes a rate 49-fold at 25 °C and 5.6-fold at 400 °C.", "hopping, in the easiest direction": {"prefactor": "1.1e12, 1.1e12, 1.1e12, 1.1e12 (from vibrations of 2.1, 2.8 and 6.0 THz at the site, and 4.5 and 7.1 THz across the saddle)", "r²SCAN+rVV10": "7.7e-10, 1.4e-5, 9.8e-1, 4.7e2", "PBEsol": "2.4e-10, 5.4e-6, 5.0e-1, 2.8e2", "RPBE": "7.3e-8, 5.3e-4, 1.3e1, 3.6e3", "fastest_over_slowest": "3.1e2, 97, 26, 13"}, "exchange with a surface atom": {"prefactor": "1.1e12, 1.1e12, 1.1e12, 1.1e12 (assumed to be that for hopping in the easiest direction, so these rates may be tenfold off or more)", "r²SCAN+rVV10": "5.6e-3, 4.2e0, 8.0e3, 5.2e5", "PBEsol": "1.7e-2, 1.0e1, 1.5e4, 8.4e5", "RPBE": "2.0e-1, 7.4e1, 6.1e4, 2.5e6", "fastest_over_slowest": "36, 17, 7.7, 4.9"}}, "routes_in_r²SCAN+rVV10": {"barrier for hopping, in the easiest direction": "Routes of this height span the whole plane. On the corrected potential one of them has 2 moves, of 2.3 and 3.1 Å, and advances by (-1.8, 5.1) Å.", "barrier for exchange with a surface atom": "On the corrected potential the Sn atom that is pushed out ends 3.1 Å from where the adatom was."}, "sites_and_saddles_in_r²SCAN+rVV10": {"lowest site": {"place": "0.3 Å from a long bridge (the lattice's own site)", "nearest_neighbours_A": "2 Mo at 2.41, 1 Mo at 2.63", "height_over_the_clean_slab's_outermost_atom_A": 1.19, "most_displaced_atom_of_the_slab": "Mo, by 0.09 Å", "adatom's_Bader_charge_e": -0.56, "adatom's_Hirshfeld_moment_muB": 0.49, "cell's_moment_muB": 0.58, "change_in_the_work_function_eV": -0.28, "atoms_around_the_adatom_A": "Ru 0.00 0.00 0.00; Mo 0.69 1.52 -1.73; Mo -1.20 -1.16 -1.73; Mo 1.62 -1.15 -1.72; Sn -2.11 1.49 -1.16; Mo -0.29 0.20 -3.87; Sn -0.28 -3.71 -1.17; Sn 3.40 1.50 -1.17"}, "saddle of the hop": {"energy_over_the_lowest_site_eV": 1.251, "place": "0.5 Å from a short bridge", "nearest_neighbours_A": "1 Mo at 2.16", "height_over_the_clean_slab's_outermost_atom_A": 1.38, "most_displaced_atom_of_the_slab": "Sn, by 0.23 Å", "adatom's_Bader_charge_e": -0.4, "adatom's_Hirshfeld_moment_muB": 0.0, "change_in_the_work_function_eV": -0.25, "adatom's_rough_share_of_the_motion_along_the_path": 0.9, "atoms_around_the_adatom_A": "Ru 0.00 0.00 0.00; Mo 0.31 -0.83 -1.96; Sn -0.58 2.04 -1.41; Mo -2.39 -0.77 -1.90; Mo 2.17 1.79 -1.95; Mo 3.05 -0.76 -1.93; Sn 1.23 -3.30 -1.27; Mo -1.48 -3.32 -2.01"}, "saddle of the exchange": {"energy_over_the_lowest_site_eV": 0.845, "nearest_neighbours_A": "2 Mo at 2.41, 1 Mo at 2.42, 1 Sn at 2.56", "height_over_the_clean_slab's_outermost_atom_A": 0.61, "most_displaced_atom_of_the_slab": "Sn, by 1.56 Å, with its neighbours 1 Ru at 2.56, 1 Mo at 2.73, 2 Mo at 2.84 Å", "adatom's_Bader_charge_e": -0.71, "adatom's_Hirshfeld_moment_muB": 0.0, "change_in_the_work_function_eV": 0.03, "adatom's_rough_share_of_the_motion_along_the_path": 0.57, "atoms_around_the_adatom_A": "Ru 0.00 0.00 0.00; Mo -1.72 1.18 -1.20; Mo 1.69 -1.23 -1.20; Mo -1.23 -1.74 -1.15; Sn 1.45 2.05 0.48; Mo -0.10 -0.14 -3.24; Mo -0.09 3.75 -1.19; Mo 3.57 1.17 -1.19"}, "end of the exchange": {"energy_over_the_lowest_site_eV": -0.959, "nearest_neighbours_A": "1 Mo at 2.56, 2 Mo at 2.60, 1 Sn at 2.60, 1 Mo at 2.64, 2 Mo at 2.79, 2 Mo at 2.97, 1 Mo at 3.03", "height_over_the_clean_slab's_outermost_atom_A": -0.69, "most_displaced_atom_of_the_slab": "Sn, by 1.97 Å, with its neighbours 1 Ru at 2.60, 1 Mo at 2.83, 2 Mo at 3.03 Å", "place": "in the place of the atom that it pushed out", "adatom's_Bader_charge_e": -0.93, "adatom's_Hirshfeld_moment_muB": 0.0, "change_in_the_work_function_eV": 0.03, "atoms_around_the_adatom_A": "Ru 0.00 0.00 0.00; Mo -0.87 -1.23 -2.07; Mo -2.59 0.11 0.11; Mo 0.97 -2.41 0.11; Sn 0.78 1.10 2.23; Mo 0.99 1.40 -2.01; Mo 2.78 0.14 0.17; Mo -0.80 2.67 0.17; Mo 1.85 -1.18 -2.01; Mo -1.73 1.35 -2.01; Mo -1.75 -2.48 0.08; Mo 1.89 2.68 0.16"}, "other site 1": {"energy_over_the_lowest_site_eV": 0.269, "nearest_neighbours_A": "1 Mo at 2.30, 1 Sn at 2.59, 1 Mo at 2.59, 1 Mo at 2.60", "height_over_the_clean_slab's_outermost_atom_A": 1.09, "most_displaced_atom_of_the_slab": "Sn, by 0.82 Å", "adatom's_Bader_charge_e": -0.61, "adatom's_Hirshfeld_moment_muB": 0.0, "change_in_the_work_function_eV": -0.18, "atoms_around_the_adatom_A": "Ru 0.00 0.00 0.00; Mo 0.90 1.29 -1.68; Sn -1.46 -2.05 -0.62; Mo 1.31 -1.57 -1.60; Mo -1.92 0.72 -1.60; Mo -0.13 -0.18 -3.80; Mo 3.54 1.18 -1.68; Mo -0.07 3.74 -1.68"}}, "clean_surface": {"work_function_eV": {"r²SCAN+rVV10": 4.55, "PBEsol": 4.52, "RPBE": 4.26}, "top_layer's_d_band_centre_from_the_Fermi_level_eV": {"r²SCAN+rVV10": {"Mo": -0.2}}}, "free_atom": {"moment_muB": {"r²SCAN+rVV10": 4.0, "PBEsol": 4.0, "RPBE": 4.0}}, "run_times": ["r²SCAN+rVV10 relaxation of a bulk metal in the DFT code (1 atoms): 9 s on 8 vCPUs (AMD EPYC).", "r²SCAN+rVV10 relaxation of a clean slab (64 atoms): 416 s on 16 vCPUs (AMD EPYC).", "search for sites and paths on the learned potential PET-MAD-S v1.6.0 (65 atoms): 271 s on 8 vCPUs (AMD EPYC).", "r²SCAN+rVV10 single points that steer the search in the DFT code, 7 runs (65 atoms): 206 to 497 s each on 16 vCPUs (AMD EPYC, Intel Xeon, Intel Xeon Platinum 8488C).", "search for sites and paths on the learned potential PET-MAD-S v1.6.0, corrected to the DFT points so far, 4 runs (65 atoms): 325 to 398 s each on 8 vCPUs (AMD EPYC, Intel Xeon).", "r²SCAN+rVV10 points that settle a minimum, and its search for lower states, in the DFT code, 4 runs (65 atoms): 551 to 1,399 s each on 16 vCPUs (AMD EPYC, AMD EPYC 9755).", "r²SCAN+rVV10 points that settle a saddle, and its search for lower states, in the DFT code, 3 runs (65 atoms): 802 to 1,230 s each on 16 vCPUs (AMD EPYC, Intel Xeon).", "r²SCAN+rVV10 single point of a clean slab, with the search for lower states, in the DFT code (64 atoms): 343 s on 16 vCPUs (AMD EPYC).", "r²SCAN+rVV10 states of a free atom in the DFT code (1 atoms): 40 s on 8 vCPUs (AMD EPYC).", "r²SCAN+rVV10 single points for the adatom's vibrations in the DFT code, 2 runs (65 atoms): 588 to 602 s each on 16 vCPUs (AMD EPYC, Intel Xeon).", "PBEsol relaxation of a bulk metal in the DFT code (1 atoms): 7 s on 8 vCPUs (AMD EPYC).", "PBEsol relaxation of a clean slab, 2 runs (64 atoms): 19 to 204 s each on 16 vCPUs (AMD EPYC).", "PBEsol single point of a clean slab, with the search for lower states, in the DFT code (64 atoms): 169 s on 16 vCPUs (AMD EPYC).", "PBEsol states of a free atom in the DFT code (1 atoms): 14 s on 8 vCPUs (AMD EPYC).", "PBEsol points that settle a minimum, and its search for lower states, in the DFT code, 2 runs (65 atoms): 565 to 574 s each on 16 vCPUs (AMD EPYC 9755, Intel Xeon).", "PBEsol points that settle a saddle, and its search for lower states, in the DFT code, 2 runs (65 atoms): 418 to 1,221 s each on 16 vCPUs (AMD EPYC, Intel Xeon).", "RPBE relaxation of a bulk metal in the DFT code (1 atoms): 7 s on 8 vCPUs (AMD EPYC).", "RPBE relaxation of a clean slab, 2 runs (64 atoms): 21 to 219 s each on 16 vCPUs (AMD EPYC).", "RPBE single point of a clean slab, with the search for lower states, in the DFT code (64 atoms): 184 s on 16 vCPUs (AMD EPYC).", "RPBE states of a free atom in the DFT code (1 atoms): 16 s on 8 vCPUs (AMD EPYC).", "RPBE points that settle a minimum, and its search for lower states, in the DFT code, 2 runs (65 atoms): 511 to 553 s each on 16 vCPUs (Intel Xeon, Intel Xeon 6975P-C).", "RPBE points that settle a saddle, and its search for lower states, in the DFT code, 2 runs (65 atoms): 412 to 1,283 s each on 16 vCPUs (AMD EPYC, Intel Xeon)."]}